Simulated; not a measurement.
{"formula": "Ba8Rh2Ir", "space_group": "C2/m", "property": "Mössbauer parameters", "of": {"nucleus": "193Ir"}, "method": {"name": "r²SCAN+rVV10", "program": "dft", "known_error": "These runs use the DFT code's usual PAW data, as the ground state did."}, "notes": ["The hyperfine field rests on the calculated magnetic order, leaves out its orbital and dipolar parts, which can be as large, and isn't given as a value. It has hardly been tested at this nucleus, and may be several times off.", "Spin–orbit coupling is left out, which can move the gradients at and beside Ir. In our tests it moved some heavy elements' by next to nothing, and Bi's in Bi₂Se₃ by over half.", "The gradients are those of the magnetic state, whose order, uneven filling of the orbitals or slight distortion can give a site a gradient or an asymmetry that the structure's symmetry forbids."], "caution": "The crystal's structure or ground state is in some doubt; see the notes after the results.", "values": {"sites": {"Ir": {"isomer_shift_mm_per_s": 3.11, "quadrupole_splitting_mm_per_s": -2.05, "Vzz_1e21_V_per_m2": -13.1, "asymmetry": 0.26, "Vzz_axis": "along b", "contact_hyperfine_field_T": null}}}, "structure": {"cell": {"a": 13.333, "b": 9.664, "c": 7.584, "beta": 99.77}, "sites": [["Ba", "4i", 0.1642, 0, 0.3104], ["Ba", "4i", 0.4216, 0, 0.7454], ["Ba", "8j", 0.1306, 0.2028, 0.8275], ["Rh", "4i", 0.3161, 0, 1.0253], ["Ir", "2a", 0, 0, 0]], "relaxed_in": "r²SCAN+rVV10", "starting_structure": "a calculated one from the Alexandria database"}, "ground_state": {"method": "r²SCAN+rVV10", "program": "dft", "energy_above_hull_meV_per_atom": 54, "magnetic_order": "ferromagnetic", "kind_of_order_is_decided_in_this_method": false}, "notes_on_the_results": {"notes": ["The parameters are for atoms at rest. Velocities are for the γ ray of 73 keV. The splitting has the sign of eQVzz, for the ground level's tabulated quadrupole moment Q of +751 mb (Stone, IAEA, INDC(NDS)-0833, 2021).", "At Ir the calculation gives a contact hyperfine field of +33.3 T, counted as positive along the crystal's net spin moment.", "The isomer shift is against Ir metal, from the density at the nucleus by a straight line that is fitted to the measured shifts of 7 sites. So few sites make the known error itself unsure, and five of them are complex ions, which we calculated in salts of our own choice.", "The remaining notes are on the crystal's structure and ground state.", "The crystal's relaxation moved far from the starting structure.", "The magnetic order is undecided, since no order with opposed spins was tried. DFT often gives a metal weak moments that the real one lacks, so this one's may not be real."]}, "run_times": {"this_property": ["r²SCAN+rVV10 single point with electric field gradients (11 atoms, 448 k-points, spin-polarised): 5.2 min on 16 vCPUs (Intel Xeon).", "r²SCAN+rVV10 single point with electric field gradients on a coarser k-mesh as a check (11 atoms, 192 k-points, spin-polarised): 3.0 min on 16 vCPUs (Intel Xeon).", "Together these used 2.2 vCPU-hours."]}}